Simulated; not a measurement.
{"formula": "AgAu3S2", "space_group": "R-3m", "property": "Seebeck coefficient against doping and temperature", "of": {"carriers": "electrons"}, "method": {"name": "Boltzmann equation at a constant relaxation time, on HSE06's bands with spin–orbit coupling, as our own script fitted them to its levels and r²SCAN's", "program": "The DFT code and BoltzTraP2 26.3.1", "known_error": "In our only tests with gaps over 1 eV in r²SCAN, on three oxides and TiCoSb, whose gaps reach 2.2 eV, it fell short of all 14 measured coefficients, typically by a third."}, "notes": ["BoltzTraP2 interpolated the bands from 147 k-points that symmetry leaves distinct, and misses further points near the edges by about 1 meV.", "Each mass is that of one parabolic band with as many electrons and the same conductivity or Seebeck coefficient.", "The values without an axis are for grains of all orientations side by side.", "While one sign of carrier conducts, the coefficient depends on how the relaxation time changes with energy, and not on its length. The second set of values has scattering in proportion to the density of states, which in doped crystals missed measurements by more, nearly always falling short, and sometimes had the wrong sign.", "Doping only moves the Fermi level in the static crystal's bands, which is crude at 10²¹ per cm³. Phonon drag and polarons are left out, and whether the crystal can be so doped or so heated isn't calculated.", "The remaining notes are on the crystal's structure and ground state.", "r²SCAN+rVV10 puts Cu's and Ag's filled d levels too high, so such a compound's gap is typically 0.6 to 1.1 eV too narrow, and can close.", "With spin–orbit coupling a gap in r²SCAN+rVV10 is usually too narrow, so it needn't be nearer the real one than the gap without."], "caution": "The crystal's structure or ground state is in some doubt; see the notes after the results.", "structure": {"cell": {"a": 6.432, "c": 11.387}, "sites": [["Ag", "3a", 0, 0, 0], ["Au", "9e", 0.5, 0, 0], ["S", "6c", 0, 0, 0.2143]], "relaxed_in": "r²SCAN+rVV10", "starting_structure": "a calculated one, made by putting other elements into a structure from the Materials Project or the Crystallography Open Database and relaxing it with the learned potential PET-OMat"}, "values": {"net_doping_per_cm3": [1e+18, 1e+19, 1e+20, 1e+21], "seebeck_coefficient_microvolt_per_K": {"300 K": [-342, -169, -70, -52], "600 K": [-474, -286, -147, -93], "900 K": [-578, -384, -224, -126]}, "seebeck_coefficient_with_scattering_by_density_of_states_microvolt_per_K": {"300 K": [-264, -94, -28, -21], "600 K": [-373, -186, -57, -24], "900 K": [-448, -255, -96, -35]}, "seebeck_coefficient_by_axis_microvolt_per_K": {"a": {"300 K": [-340, -167, -69, -53], "600 K": [-471, -283, -145, -96], "900 K": [-576, -383, -223, -129]}, "c": {"300 K": [-346, -174, -74, -48], "600 K": [-482, -294, -152, -85], "900 K": [-583, -389, -224, -115]}}, "conductivity_over_relaxation_time_1e18_per_ohm_m_s": {"300 K": [0.086, 0.79, 6.0, 52], "600 K": [0.07, 0.68, 5.8, 51], "900 K": [0.061, 0.61, 5.6, 50]}, "conductivity_over_relaxation_time_by_axis_1e18_per_ohm_m_s": {"a": {"300 K": [0.098, 0.89, 6.6, 56], "600 K": [0.078, 0.75, 6.4, 56], "900 K": [0.068, 0.67, 6.1, 55]}, "c": {"300 K": [0.063, 0.59, 4.9, 44], "600 K": [0.054, 0.53, 4.8, 42], "900 K": [0.049, 0.49, 4.6, 40]}}, "fermi_level_above_the_conduction_band_bottom_eV": {"300 K": [-0.03, 0.04, 0.18, 0.46], "600 K": [-0.14, -0.01, 0.16, 0.44], "900 K": [-0.28, -0.1, 0.11, 0.42]}, "conductivity_mass_in_electron_masses": {"300 K": [0.33, 0.36, 0.47, 0.54], "600 K": [0.4, 0.42, 0.48, 0.55], "900 K": [0.46, 0.46, 0.5, 0.56]}, "seebeck_mass_in_electron_masses": {"300 K": [0.31, 0.34, 0.52, 1.7], "600 K": [0.43, 0.45, 0.64, 1.6], "900 K": [0.64, 0.66, 0.84, 1.6]}, "highest_power_factor_over_relaxation_time_1e10_W_per_m_K2_s": {"300 K": 14, "600 K": 44, "900 K": 79}, "doping_at_that_power_factor_per_cm3": {"300 K": 9e+20, "600 K": 1e+21, "900 K": 1e+21}, "seebeck_coefficient_at_that_power_factor_microvolt_per_K": {"300 K": -54, "600 K": -93, "900 K": -126}, "with_a_coefficient_of_at_least_100_microvolt_per_K": {"highest_power_factor_over_relaxation_time_1e10_W_per_m_K2_s": {"300 K": 2.8, "600 K": 42}, "doping_at_that_power_factor_per_cm3": {"300 K": 4e+19, "600 K": 8e+20}, "seebeck_coefficient_at_that_power_factor_microvolt_per_K": {"300 K": -100, "600 K": -101}}, "gap_of_these_bands_eV": 1.98}, "ground_state": {"method": "r²SCAN+rVV10", "program": "dft", "energy_above_hull_meV_per_atom": 34, "magnetic_order": "none"}, "notes_on_the_results": {"notes": ["The bands are r²SCAN's, corrected by a fit to HSE06's own levels at 49 k-points. Near the edges the fit misses a point that is left out of it by about 4 meV, on average.", "The bands have a gap of 1.98 eV, against a gap of 1.58 eV in r²SCAN with spin–orbit coupling.", "Within 0.3 eV of their bottom, the conduction bands have minima at Γ (one valley) and at Γ (one valley, 0.27 eV higher).", "The highest power factor is sought among the dopings of 10¹⁷ to 10²¹ per cm³ that give the coefficient the carriers' own sign, and leave the Fermi level within 0.5 eV of the gap. At 600 and 900 K it is still rising at one of those limits. At 300 and 600 K its coefficient is under 100 μV/K in size, so the carriers' own conduction of heat would leave a poor thermoelectric.", "The remaining notes are on the crystal's structure and ground state.", "The crystal's relaxation moved far from the starting structure."]}, "run_times": {"this_property": ["r²SCAN single point, 2 runs (6 atoms): 6 s (72 k-points) and 8 s (7×7×7 k-mesh) on 4 vCPUs (AMD EPYC).", "r²SCAN single point with band energies, 5 runs (6 atoms, 72 k-points): from 7 s (bands at 31 k-points) to 10 s (bands at 43 k-points) on 4 vCPUs (AMD EPYC), summing to 42 s.", "r²SCAN+SOC single point with band energies, 2 runs (6 atoms, 72 k-points): 13 s (bands at 44 k-points) and 13 s (bands at 120 k-points) on 16 vCPUs (Intel Xeon).", "r²SCAN+SOC single point with band energies, 3 runs (6 atoms, 72 k-points): from 9 s (bands at 9 k-points) to 22 s (bands at 8 k-points) on 4 vCPUs (Intel Xeon), summing to 46 s.", "Gaussian-process model of a hybrid's correction to the bands, 3 runs: 1 s each on 4 vCPUs, summing to 3 s.", "HSE06+SOC single point with band energies, 2 runs (6 atoms, 32 k-points, light settings): 86 s (bands at 18 k-points) and 2.4 min (bands at 23 k-points) on 16 vCPUs (Intel Xeon).", "BoltzTraP2, band interpolation and Boltzmann transport (6 atoms, 6 bands, 147 irreducible k-points): 4 s on 4 vCPUs (Intel Xeon).", "BoltzTraP2, band interpolation and search for valleys (6 atoms, 6 bands, 147 irreducible k-points): 2 s on 4 vCPUs (Intel Xeon).", "Together these used 75 vCPU-minutes."]}}